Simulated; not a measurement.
{"formula": "Au2AgAl", "space_group": "Imm2", "property": "electric field gradients and quadrupole couplings", "method": {"name": "r²SCAN", "program": "dft", "known_error": "These runs use's own PAW data, which differ from the ground state's."}, "notes": ["The gradients are for atoms at rest. Vzz is the tensor's principal value of largest size. A coupling is the size of eQVzz/h, for the isotope's tabulated quadrupole moment Q (Stone, IAEA, INDC(NDS)-0833, 2021). A site's number counts its element's sites in the structure's order.", "Spin–orbit coupling is left out, which can move the gradients at and beside Au. In our tests it moved some heavy elements' by next to nothing, and Bi's in Bi₂Se₃ by over half."], "caution": "Some of these results are doubtful; see the notes after them.", "structure": {"cell": {"a": 3.617, "b": 4.234, "c": 8.726}, "sites": [["Au", "2a", 0, 0, 0], ["Au", "2b", 0, 0.5, 0.2332], ["Ag", "2a", 0, 0, 0.4616], ["Al", "2b", 0, 0.5, 0.7201]], "relaxed_in": "r²SCAN", "starting_structure": "a calculated one from the Alexandria database"}, "values": {"sites": {"Au1": {"Vzz_1e21_V_per_m2": 5.14, "asymmetry": 0.85, "Vzz_axis": "along a", "isotope": "197Au", "quadrupole_coupling_size_MHz": 68.0, "highest_NQR_line_MHz": 37.8}, "Au2": {"Vzz_1e21_V_per_m2": 11.9, "asymmetry": 0.91, "Vzz_axis": "along a", "isotope": "197Au", "quadrupole_coupling_size_MHz": 157, "highest_NQR_line_MHz": 88.6}, "Ag": {"Vzz_1e21_V_per_m2": -3.79, "asymmetry": 0.27}, "Al": {"Vzz_1e21_V_per_m2": -0.52, "asymmetry": 0.22, "isotope": "27Al", "quadrupole_coupling_size_MHz": 1.83, "highest_NQR_line_MHz": 0.545}}}, "ground_state": {"method": "r²SCAN", "program": "dft", "energy_above_hull_meV_per_atom": 58, "magnetic_order": "none"}, "notes_on_the_results": {"notes": ["By Löwdin's projections in the DFT code, Au1's d orbitals hold 9.69 electrons, and dxy + dx²−y² − (dxz + dyz)/2 − dz² is +0.01, with z along the axis of Vzz; Au2's d orbitals hold 9.68 electrons, and dxy + dx²−y² − (dxz + dyz)/2 − dz² is +0.01, with z along the axis of Vzz. These counts move charge from anions to cations, so they compare only between sites with like neighbours, and to about 0.03 electron. A positive imbalance makes Vzz more positive, but uneven p orbitals, which aren't counted, often outweigh it.", "The gradient at Au1 and Au2 is less sure than the known error says. Those of linear gold(I) were 11 to 38% too small, and those of square-planar gold(III) up to 1.9 mm/s off, most of all where the measured one is near zero.", "At Ag and Al, a coarser mesh of k-points may change the gradient by up to a quarter, or by 0.04 × 10²¹ V/m² where it is small.", "Where the asymmetry is near 1, Vzz's sign and axis say little.", "The remaining notes are on the crystal's structure and ground state.", "Another structure of this formula, one from Alexandria in space group P4/mmm, lies 45 meV per atom below the crystal."]}, "run_times": {"this_property": ["r²SCAN single point with electric field gradients (4 atoms, 16,000 k-points): 38 s on 16 vCPUs (Intel Xeon).", "r²SCAN single point with electric field gradients on a coarser k-mesh as a check (4 atoms, 6,000 k-points): 77 s on 4 vCPUs (Intel Xeon).", "r²SCAN single point (4 atoms, 3,072 k-points): 47 s on 4 vCPUs (AMD EPYC).", "Together these used 18 vCPU-minutes."]}}